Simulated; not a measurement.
{"formula": "CrN", "space_group": "I4_1md", "property": "band gap", "method": {"name": "HSE06, without phonons or spin–orbit coupling", "program": "dft", "known_error": "In our tests HSE06 left no gap in two magnets that are measured to have one of about 1 eV or more."}, "notes": ["The calculation keeps the crystal's symmetry, so it could miss a gap that needs orbitals or charges to order, or atoms to pair.", "The remaining notes are on the crystal's structure and ground state.", "r²SCAN can give a metal moments that are too large, or that the real one lacks, and can choose the wrong order."], "caution": "The crystal's structure or ground state is in some doubt; see the notes after the results.", "structure": {"cell": {"a": 2.665, "c": 9.294}, "sites": [["Cr", "4a", 0, 0, 0], ["N", "4a", 0, 0, 0.4164]], "relaxed_in": "r²SCAN", "starting_structure": "a calculated one from the Alexandria database"}, "values": {"band_gap_eV": 0.0}, "ground_state": {"method": "r²SCAN", "program": "dft", "energy_above_hull_meV_per_atom": 360, "band_gap_eV": 0.0, "magnetic_order": "antiferromagnetic"}, "notes_on_the_results": {"notes": ["The valence and conduction bands overlap, by at least 0.16 eV.", "The remaining notes are on the crystal's structure and ground state.", "The crystal lies 360 meV per atom above another structure of this formula, a measured one (COD 9016422) in space group Fm-3m.", "In its magnetic order, a distortion strains the crystal by up to 1.1% and shifts atoms by up to 0.04 Å, which is averaged out in the structure that is given."]}, "run_times": {"this_property": ["HSE06 single point with band energies (8 atoms, 225 k-points, bands at 15 k-points, spin-polarised): 20 min on 16 vCPUs (AMD EPYC).", "PBEsol+U single point, 4 runs (8 atoms, 36 k-points, spin-polarised): 4 s each on 4 vCPUs (AMD EPYC), summing to 16 s.", "PBEsol+U search for the lowest filling of the orbitals (8 atoms, 36 k-points, spin-polarised, light settings): 13 s on 4 vCPUs (AMD EPYC).", "HSE06 single point (8 atoms, 225 k-points, spin-polarised): 2.6 min on 16 vCPUs (AMD EPYC).", "Together these used 5.9 vCPU-hours."]}}